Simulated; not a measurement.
{"formula": "Lu2Mo3O12", "space_group": "Pbcn", "property": "large polarons", "method": {"name": "r²SCAN, by Fröhlich's model and Feynman's solution of it, from the band masses, the Born charges and the vibrations at Γ", "program": "dft", "known_error": "In our tests on six simple semiconductors and halides, the electrons' coupling lay within 20% of the value that follows from measurements in five (listed by Devreese, arXiv:cond-mat/0004497) and was half of it in CuCl (whose measured phonon we took from memory), and holes, edges of d or f bands and compounds of Pb, Bi or Po weren't tested."}, "notes": ["Masses are in electron masses, at the polar phonons' energy from each band edge, and α is the Fröhlich coupling. The model leaves out short-range forces, which can trap a carrier whatever its α.", "Here k is in the reciprocal vectors of the cell that is given.", "The remaining notes are on the crystal's structure and ground state.", "In a wide-gap oxide of Ti, V, Nb, Ta, Mo or W, the gap in r²SCAN is typically 0 to 15% below the measured edge of absorption, by our tests."], "structure": {"cell": {"a": 13.753, "b": 9.877, "c": 9.982}, "sites": [["Lu", "8d", 0.1183, 0.2492, 0.0338], ["Mo", "4c", 0, 0.974, 0.25], ["Mo", "8d", 0.1439, 0.3939, 0.383], ["O", "8d", 0.0312, 0.3221, 0.4268], ["O", "8d", 0.0602, 0.1286, 0.8682], ["O", "8d", 0.0858, 0.0778, 0.1684], ["O", "8d", 0.1399, 0.4298, 0.9102], ["O", "8d", 0.1668, 0.3616, 0.2122], ["O", "8d", 0.2364, 0.3216, 0.4826]], "relaxed_in": "r²SCAN", "starting_structure": "a calculated one from the Materials Project"}, "values": {"electron_frohlich_coupling": 5.18, "electron_polaron_binding_meV": 284, "electron_polaron_mass_m_e": null, "hole_frohlich_coupling": null, "hole_polaron_binding_meV": null, "hole_polaron_mass_m_e": null, "mean_longitudinal_polar_phonon_meV": 51}, "ground_state": {"method": "r²SCAN", "program": "dft", "energy_above_hull_meV_per_atom": 0, "magnetic_order": "none"}, "notes_on_the_results": {"notes": ["ε∞ is 2.91 and ε₀ is 7.03, and 1/ε∞ − 1/ε₀, as a mean over directions, is 0.202. The longitudinal polar modes that screen most lie between 19 and 122 meV. One mean stands for them only roughly.", "Electrons, at the zone-boundary point k = (0, 0.5, 0): the conductivity mass is 1.8, and α uses ⟨√m⟩² = 2.1, over 2 bands. Summed over the polar modes, α is 5.18, and with a mean phonon of 51 meV the length √(ħ/2mω) is 6.0 Å. The polaron is bound by 284 meV, and its mass is 12. With the band's anisotropy, the coupling adds to the polaron's mass, to first order, as α = 6.54 would in a round band. The bands' mixing, which is left out, would make the polaron heavier. By direction and band, the masses run from about 0.97 to 12 or more, so one mass stands for them only roughly. The polaron's mass counts as no value, since at so strong a coupling it rises steeply with any error in α, and the carrier may trap itself. Another valley at a point near k = (0, 0, 0.46), 0.09 eV further from the gap, is left out.", "Holes, at Γ: by our interpolation, one of their bands is flat, or curves the other way, in some direction, so no mass is given, and the model isn't applied.", "Each band within 0.12 eV of an edge is calculated out to 0.4 Å⁻¹ from it, and interpolated smoothly between the calculated directions. The conductivity mass is from the carriers' mean squared speed in those bands, by Boltzmann's weights. Their kT is set to two fifths of the phonons' energy, so that a parabolic band's current would be carried at that energy.", "For the coupling and the range of masses, a band is taken as a parabola in each direction, which understates α and the polaron's mass where it flattens further out. Where it doesn't reach the phonons' energy, the parabola is fitted where it comes nearest to that, and is rough. In the coupling, a split-off band counts by its Boltzmann factor at 300 K, or is left out if it's over 0.04 eV away and flat in some direction. A polaron's mass is the conductivity mass times the factor that Feynman's whole solution gives for the ellipsoid that best fits its band."]}, "run_times": {"this_property": ["r²SCAN DFPT Γ-point phonons, permittivity and Born charges with their ground state (68 atoms, 8 k-points, further k-points of its own for the field's response): 8.0 min on 16 vCPUs (AMD EPYC).", "r²SCAN single point with band energies, 8 runs (68 atoms, 8 k-points): from 11 s (bands at 4 k-points) to 1.7 min (bands at 56 k-points) on 16 vCPUs, summing to 6.4 min.", "Together these used 3.8 vCPU-hours."]}}